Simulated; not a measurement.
{"step": "AlF2* → AlF* + F*", "face": "NiAl(100)", "about": "Part of a network of reactions for the thermal atomic layer deposition of NiAl on itself. The slab was cut from the crystal at rev-vdW-DF2's lattice (a = 2.881 Å), and is 8.6 Å thick, with its lowest 57% of atoms held and Al outermost. In rev-vdW-DF2 its surface energy is 26% above that of the lowest face that was tried, (110), at chemical potentials midway between those of the film's equilibria with its two neighbouring solids. In rev-vdW-DF2's tests of this slab with Cl, CO and an adatom, a finer k-mesh than the energies' moved an energy of adsorption by up to 0.02 eV (1.4%), a wider cell (where the site was the same) by 0.007 eV (0.4%), and more held layers by 0.03 eV (1.9%), where the percentages are of those energies' mean size.", "method": "Plane-wave PAW DFT in our DFT code. rev-vdW-DF2 made the structures and vibrations, from starts that learned potentials proposed, and r²SCAN+rVV10, optB88-vdW and RPBE are single points on those structures. optB88-vdW is close kin to rev-vdW-DF2, so their agreement shows little, and RPBE has no dispersion, so it binds large fragments too weakly. A star marks what is adsorbed. Each fragment is alone in its cell on a clean face, where a film that grows is crowded and rough. Energies are electronic, with no zero-point energy unless they say so. The slab is Al48Ni36, with its lowest 48 atoms held, in a cell of 1.00 nm² by 25 Å, with a dipole correction. Its k-mesh is 2×2 shifted for structures and 3×3 shifted for energies, which are extrapolated from a Gaussian smearing of 0.2 eV. Each energy had a search for lower electronic states. rev-vdW-DF2's also tested for a magnet, and the other methods have spin only where it found one. Wavenumbers are with the slab held still, so by the reduced mass the stretch of a bond to one of its atoms is too low, by up to about half where that atom is much the lighter. Reactants and products are each at their lowest found, and apart, from runs that aren't among those timed here. Atoms count as bonded within 1.22 times the sum of their covalent radii plus 0.1 Å, and hollows of different stacking aren't told apart.", "search": "The learned potential PET-MAD began 18 scans and 40 guesses with the bonds half made, and refined the lowest, which it also tried at 24 other places. Another learned potential climbed from 32 copies of the lowest tops. DFT tried 3 of the lowest paths, and a lower one may exist. Moves between sites and conformers are taken to be faster than the step. One calculator jumped between all these structures, which is the likely cause of any warning on its trajectory's energy.", "known_errors": ["Against 15 barriers of small molecules on Ru, Rh, Ir and NiAl, derived from measurements (three are those of functionals that match molecular beams, one of them RPBE), the mean absolute error was 0.41 eV (46% of the mean size) in rev-vdW-DF2, 0.50 (55%) in r²SCAN+rVV10, 0.35 (39%) in optB88-vdW and 0.16 (18%) in RPBE. On average rev-vdW-DF2 put the 7 from the gas 0.56 eV (77%) too low, the 5 splittings on the surface 0.29 eV (31%) too low and the 3 recombinations 0.28 eV (22%) too high. In rev-vdW-DF2, 29 differences between them of over 0.2 eV (0.87 on average) were 58% off, and 86% had the right sign. So rev-vdW-DF2 missed our pass mark (0.2 eV and 25%, with differences under 50% off and 85% right in sign). RPBE met it. Trends between faces are barely tested. No measured case had a halogen, a precursor or a large ligand, or was on Mo or a silicide.", "In all 26 whole reactions that were checked against tabulated enthalpies (of metal halides, carbonyls and RuO₄), all four methods put the way from the gaseous precursor to the film too far uphill, by a mean 1.6 to 1.9 eV a molecule (47% to 57% of the mean size). Their spread doesn't show this error, and how it's shared among the steps is unknown.", "A random 162 steps were searched again on PET-MAD alone, about three times as hard and from another seed. In rev-vdW-DF2 its top was over 0.1 eV lower (about 14% of a typical barrier) in 24, and that much higher in 11. Only 10 of the lower ones were converged saddles that lead to the products, and those were at most 0.5 eV lower.", "As a test of the program alone, VASP made r²SCAN+rVV10 single points on the same structures for 1099 steps of smaller fragments without spin. Its barriers differed from our DFT code's by a mean 0.004 eV (0.6% of their mean size), and by at most 0.03."], "outcome": "The top is a saddle that was converged on DFT's forces, with a negative curvature along its mode. DFT relaxations from its two sides gave the structures before and after it. Those could stop at 0.05 eV/Å, so either may be a shelf and no true minimum.", "top_above_the_reactants_eV": {"rev-vdW-DF2": 0.4, "r²SCAN+rVV10": 0.56, "optB88-vdW": 0.38, "RPBE": 0.36, "range": "0.20 eV, 47% of their mean size (0.18 eV without RPBE)"}, "reaction_energy_eV": {"rev-vdW-DF2": -0.36, "r²SCAN+rVV10": -0.34, "optB88-vdW": -0.38, "RPBE": -0.51, "range": "0.17 eV, 43% of their mean size (0.04 eV without RPBE)", "signs": "agree"}, "rates": {"about": "By transition-state theory, at kT/h over the highest in free energy of the top and the two sides, with no tunnelling, diffusion or count of equivalent paths. Where two fragments meet, a constant is per site, and is to be multiplied by both coverages. The adsorbate's atoms vibrate harmonically on a rigid slab, with imaginary modes and those under 50 cm⁻¹ raised to that, which understates the entropy of what is loosely bound.", "°C": [200, 300, 400], "forward": {"rev-vdW-DF2_zero_point_change_to_the_top_eV": -0.02, "rev-vdW-DF2_prefactor_over_the_top_at_300_°C_per_s": "6.9e+12", "log10_rate_constant_per_s": {"rev-vdW-DF2": [8.7, 9.4, 10.0], "r²SCAN+rVV10": [7.1, 8.1, 8.8], "optB88-vdW": [8.9, 9.7, 10.1], "RPBE": [9.2, 9.9, 10.3], "range": [2.1, 1.8, 1.5], "range_without_RPBE": [1.8, 1.6, 1.3]}}, "backward": {"rev-vdW-DF2_zero_point_change_to_the_top_eV": -0.01, "rev-vdW-DF2_prefactor_over_the_top_at_300_°C_per_s": "3.4e+12", "log10_rate_constant_per_s": {"rev-vdW-DF2": [4.5, 5.9, 6.9], "r²SCAN+rVV10": [3.1, 4.7, 5.9], "optB88-vdW": [4.5, 5.9, 6.9], "RPBE": [3.3, 5.0, 6.1], "range": [1.4, 1.2, 1.0], "range_without_RPBE": [1.4, 1.2, 1.0]}}}, "in_rev-vdW-DF2": {"apart": {"AlF2*": "Al to 4 Al; F to 1 Al", "AlF*": "Al to 4 Al", "F*": "F to 1 Al"}, "along_the_path": {"before": {"eV_against_the_top_on_the_structures_mesh": -0.42, "parting_Al1–F3_Å": 1.88, "bonded": "Al to 4 Al; F to 1 Al"}, "top": {"eV_against_the_top_on_the_structures_mesh": 0.0, "parting_Al1–F3_Å": 2.94, "bonded": "Al to 2 Al; F to 1 Al"}, "after": {"eV_against_the_top_on_the_structures_mesh": -0.6, "parting_Al1–F3_Å": 4.57, "bonded": "Al to 4 Al; F to 1 Al"}}, "at_the_top": {"bonds_to_the_slab_Å": {"Al1–Al(s)": [2.55, 2.61], "F3–Al(s)": [1.71]}, "own_bonds_Å": {"Al1–F2": 1.66}, "bader_charge_e": -1.17, "bader_charges_e": {"Al1": 0.63, "F2": -0.88, "F3": -0.92}, "work_function_eV": {"clean": 4.22, "with_it": 5.12}, "largest_move_of_a_slab_atom_Å": 0.14, "wavenumbers_cm-1": "68i 75 86 108 119 185 200 529 808", "structure_Å": "Al1 0.00 0.00 2.15; F2 0.03 -0.03 3.81; F3 -1.65 2.42 1.82; Al(s) 0.82 1.14 0.02; Al(s) -0.91 -1.29 0.08; Al(s) -1.66 2.69 0.13"}}, "run_times": ["a search for a fragment's poses with the learned potential PET-MAD (87 atoms): 496 s on 16 vCPUs (Intel Xeon).", "a search for a step's saddles with the learned potential PET-MAD (87 atoms): 618 s on 16 vCPUs (AMD EPYC).", "rev-vdW-DF2 search for a saddle and its ends in our DFT code, with the learned potential PET-MAD choosing the steps (87 atoms): 524 s on 16 vCPUs (AMD EPYC).", "rev-vdW-DF2 relaxation of a slab in our DFT code (84 atoms): 53 s on 16 vCPUs (Intel Xeon).", "rev-vdW-DF2 single point on a slab in our DFT code, with a search for lower electronic states, 3 runs (84 to 87 atoms): 25 to 516 s each on 16 vCPUs (AMD EPYC, Intel Xeon).", "r²SCAN+rVV10 single point on a slab in our DFT code, with a search for lower electronic states, 2 runs (84 to 87 atoms): 133 to 214 s each on 16 vCPUs (AMD EPYC, Intel Xeon).", "optB88-vdW single point on a slab in our DFT code, with a search for lower electronic states, 2 runs (84 to 87 atoms): 37 to 53 s each on 16 vCPUs (AMD EPYC).", "RPBE single point on a slab in our DFT code, with a search for lower electronic states, 2 runs (84 to 87 atoms): 25 to 58 s each on 16 vCPUs (AMD EPYC, Intel Xeon).", "searches for saddles and their ends with a learned potential, and not DFT (87 atoms): 15 s on one shared H100.", "rev-vdW-DF2 force constants of an adsorbate by finite differences in our DFT code (87 atoms): 172 s on 16 vCPUs (AMD EPYC)."]}